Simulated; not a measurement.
{"formula": "Li2BiS3", "space_group": "P-1", "property": "refractive index and optical absorption", "method": {"name": "r²SCAN by independent particles, moved to HSE06's gap, without excitons, local fields, phonons or spin–orbit coupling", "program": "dft", "known_error": "In our tests on 54 crystals with direct gaps over 1.2 eV, it missed the refractive index measured below the gap by 3% on average, while Abbe numbers were about a quarter too high, and absorption near the edge was often only half the measured."}, "notes": ["Local fields, which are strong in a molecule or a molecular ion, would lower the index most along its bonds, and can halve the birefringence. If p, d or f levels of Bi form a band edge, spin–orbit coupling mixes them, which can brighten a weak or forbidden transition, though not one that parity forbids, and can shrink the spread between polarisations.", "The onsets share the error of HSE06's gap. In our tests on 56 compounds of Tl, Pb or Bi, HSE06 without spin–orbit coupling missed the measured gap by 0.5 eV on average, and was usually too wide.", "Coordinates of k are in the reciprocal axes of the conventional cell.", "The remaining notes are on the crystal's structure and ground state.", "Without spin–orbit coupling, the gap in r²SCAN of a compound of Pb, Bi or Po can be far wider than the real one, as it is in PbTe and Bi₂Te₃.", "With spin–orbit coupling a gap in r²SCAN is usually too narrow, so it needn't be nearer the real one than the gap without."], "caution": "Some of these results are doubtful; see the notes after them.", "values": {"refractive_index_at_long_wavelengths": 2.6, "electronic_permittivity": 6.75, "refractive_index_at_589_nm": 2.96, "refractive_index_at_589_nm_by_polarisation": {"at 36° from b": 2.7, "at 19° from c": 3.0, "at 35° from a": 3.15}, "birefringence_at_long_wavelengths": 0.35, "birefringence_at_589_nm": 0.45, "abbe_number": null, "onset_of_direct_absorption_at_1_per_μm_eV": 2.19, "onset_above_band_gap_eV": 0.17, "onset_of_direct_absorption_at_10_per_μm_eV": 2.74, "direct_absorption_at_589_nm_per_μm": 0, "efficiency_of_an_ideal_solar_cell_0.5_μm_thick_by_direct_absorption_percent": 17.0}, "structure": {"cell": {"a": 5.88, "b": 6.78, "c": 7.365, "alpha": 78.26, "beta": 69.19, "gamma": 73.48}, "sites": [["Li", "2i", 0.1006, 0.115, 0.2956], ["Li", "2i", 0.2353, 0.6963, 0.0369], ["Bi", "2i", 0.3246, 0.2766, 0.5912], ["S", "2i", 0.1165, 0.7427, 0.3785], ["S", "2i", 0.1542, 0.3731, -0.002], ["S", "2i", 0.4467, 0.9002, 0.7521]], "relaxed_in": "r²SCAN", "starting_structure": "a calculated one from the Alexandria database"}, "ground_state": {"method": "r²SCAN", "program": "dft", "energy_above_hull_meV_per_atom": 46, "magnetic_order": "none"}, "notes_on_the_results": {"notes": ["Every transition is moved up by 0.41 eV, which makes the least direct gap 2.12 eV, as in HSE06. The band gap in HSE06 is 2.02 eV, and without phonons nothing is absorbed between the two.", "The transition across r²SCAN's least direct gap, at a point near k = (0.44, 0.17, 0.32), is weak: its Kane energy 2|p|²/m is 0.36 eV, as a mean over polarisations. The first transition at that point whose mean Kane energy is 1 eV or more lies 0.59 eV higher.", "Some polarisation reaches 1 per μm at 2.15 eV, and at 2.47 eV all of them do, a spread of 0.32 eV. The first polarisation lies at 42° from c and the last at 52° from c, 74° apart.", "Up to 9 eV, the mean ε₂, smoothed by 0.1 eV, has a peak of 9.6 at 4.6 eV.", "The mean index rises by 0.3267 from 656 to 486 nm, for an Abbe number of 6.0, which doesn't count, since the crystal absorbs at or near those wavelengths.", "Sunlight (AM1.5G) offers 14.0 mA/cm² above the band gap of 2.02 eV, of which a film 500 nm thick on a mirror, with no reflection at its front, absorbs 10.8 by direct transitions. With only the radiative loss of a perfect absorber with that gap, a film's efficiency would be 17.0%.", "Spin–orbit coupling, which is left out, narrows the least direct gap by 0.25 eV, and may move the onsets by as much. The absorption at 589 nm could then be much stronger.", "The remaining notes are on the crystal's structure and ground state.", "Learned potentials relaxed some other structures of this formula and put them higher, and DFT didn't calculate them, so one may still be lower."]}, "run_times": {"this_property": ["HSE06 single point with band energies (12 atoms, 36 k-points, bands at 10 k-points): 15 s on 16 vCPUs (AMD EPYC).", "r²SCAN single point with independent-particle optics (12 atoms, 80 k-points, 89 bands, k·p interpolation between the k-points): 69 s on 4 vCPUs (Intel Xeon).", "r²SCAN single point with independent-particle optics (12 atoms, 80 k-points, 1 k-point for the optics, 21 empty bands): 18 s on 4 vCPUs (Intel Xeon).", "Together these used 9.8 vCPU-minutes."]}}